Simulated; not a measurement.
{"formula": "CaPbCrCl6", "space_group": "Cc", "property": "magnetic ordering temperature, exchange couplings and magnons", "method": {"name": "r²SCAN+U+rVV10 (U = 1 eV on Cr) fit to collinear orders' energies, with a classical Monte Carlo", "program": "The DFT code and UppASD 6.0.2", "known_error": "On oxides and fluorides with a U it was mostly too low, and came within a quarter of the measured ordering temperature for 7 of 9 in our first test but only 1 of 11 in a second, where it gave 0.1 to 2 times the measured one, and it was far too high for a ferromagnetic iodide."}, "notes": ["These values belong to the calculated collinear order, which may well not be the real one, and another order would have others.", "The couplings are from the energies of collinear orders, with the relaxed crystal held. 14 runs were made, in cells of up to 36 atoms. The k-meshes have 12 to 24 points.", "The Curie–Weiss temperature is much rougher than an ordering temperature, and can have the wrong sign where couplings compete.", "With the same couplings, quantum spins S would have mean-field and Curie–Weiss temperatures (S + 1)/S times as large as these classical ones.", "With a U the couplings and magnons may still be too strong. Classical spins order too low, which can hide that in the temperature.", "The values leave out spin–orbit coupling.", "The remaining notes are on the crystal's structure and ground state.", "In our tests on five chlorides and bromides, the gap in r²SCAN with a U was up to 1.5 eV too narrow.", "With spin–orbit coupling a gap in r²SCAN+U+rVV10 is usually too narrow, so it needn't be nearer the real one than the gap without.", "r²SCAN+U+rVV10 can choose the wrong magnetic order, or give one to a crystal that really has none.", "With a U, an order of the d orbitals can distort a crystal far more than it really does."], "caution": "Some of these results are doubtful; see the notes after them.", "structure": {"cell": {"a": 6.606, "b": 11.869, "c": 12.371, "beta": 91.74}, "sites": [["Ca", "4a", 0, 0.1651, 0], ["Pb", "4a", 0.0095, 0.4962, 0.7497], ["Cr", "4a", 0.0043, 0.1641, 0.5026], ["Cl", "4a", 0.1462, 0.0171, 0.3935], ["Cl", "4a", 0.168, 0.3247, 0.3702], ["Cl", "4a", 0.2008, 0.3271, 0.8861], ["Cl", "4a", 0.3091, 0.1728, 0.6163], ["Cl", "4a", 0.3518, 0.1955, 0.1156], ["Cl", "4a", 0.3577, 0.4975, 0.6304]], "relaxed_in": "r²SCAN+U+rVV10 (U = 1 eV on Cr)", "starting_structure": "a calculated one from the Alexandria database"}, "values": {"curie_temperature_K": null}, "ground_state": {"method": "r²SCAN+U+rVV10", "program": "dft", "energy_above_hull_meV_per_atom": 43, "magnetic_order": "ferromagnetic", "kind_of_order_is_decided_in_this_method": false}, "notes_on_the_results": {"notes": ["The fit is too poor for any of the figures below to be given as a value. Such a misfit comes from couplings of more than two spins, from orbitals that are filled differently in different orders, or from longer couplings than could be fitted.", "They are fitted to E = −Σ J e·e over pairs of unit vectors, so a positive J favours parallel spins. There are 6 couplings, out to 7.4 Å, which take in those of longer bonds. Of the couplings, 5 are too small to tell from none, and taken as none. The fit misses the energies by 0.21 meV per spin, where those energies span 0.98 meV per spin. The spins are Cr 4.0 μB, by the orders' net moments.", "The chief couplings in meV, each with the first atom's number of such neighbours: Cr–Cr +0.29 (2 at 6.79 Å).", "All of one atom's couplings add up to: Cr +0.57 meV.", "In the model this order is stable against every small turn, so no spiral, canting or other order lies lower.", "In a classical Monte Carlo (UppASD) it orders at 0.04 K, against 2.2 K in mean field. In one direction its order has next to no stiffness, since its layers or chains are hardly coupled or since couplings cancel, and a lone layer or chain of such spins never quite orders. So the Monte Carlo's figure is only an estimate: the temperature at which the order spreads across the finite sample that was simulated, or across one of its layers. Whether and where the real crystal orders would depend on its anisotropy and on quantum fluctuations, which are left out. The Curie–Weiss temperature is +2.2 K for these classical spins.", "Magnons, by UppASD's linear spin-wave theory without anisotropy: their band is 0.57 meV wide, and some spins twist almost freely, at least in one direction, so no stiffness is given for the long waves.", "The remaining notes are on the crystal's structure and ground state.", "The crystal's relaxation began in space group P-31c with 18 atoms in the primitive cell, and didn't keep that symmetry.", "The magnetic order is undecided, since the lowest states are too close to rank with confidence."]}, "run_times": {"this_property": ["r²SCAN+U+rVV10 single point, 14 runs (spin-polarised): from 7 s (18 atoms, 24 k-points) to 84 s (36 atoms, 12 k-points) on 16 vCPUs, summing to 5.4 min.", "UppASD, classical Heisenberg Monte Carlo temperature scan with the model's ground state and spin waves (2 spins and 2 couplings per cell, supercells of some thousands of spins): 27 s on 16 vCPUs (Intel Xeon).", "Together these used 94 vCPU-minutes."]}}